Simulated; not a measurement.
{"molecule": "Mo(O2CH)2", "what": "The cross section and rate for the ionisation of bis(formato)molybdenum by electrons, with its polarisability, in the gas", "formula": "C2H2MoO4", "ligands": {"O2CH": "formato"}, "about": "Each species is calculated as one molecule in vacuum, in its lowest form found. Molecules are chosen to fill series, and some have never been made.", "series": ["The ions of M(O2CH)2, in the gas", "The ions of MoX2, in the gas", "The ions of Mo(O2CH)ₙ, in the gas"], "method": {"structure": "The lowest form found of the neutral, a quintet, from starts that the learned potential OrbMol-v2 proposed. It was relaxed in ωB97X-D3(BJ), in PySCF.", "cross_section": "The binary-encounter-Bethe (BEB) model of Kim and Rudd (Phys. Rev. A 50, 3954), a formula with no fitted constant, on the binding and kinetic energies of Hartree–Fock orbitals from PySCF 2.15.1. Those are in def2-TZVP. The level with the largest share (88%) of the orbital that ωB97X-D3(BJ)'s ion lacks is moved to ωB97M-V's vertical ionisation energy, as is any that lies above that, and the others keep Hartree–Fock's energies, which are often too deep. The rates depend strongly on those levels, so they're rougher than the peak. It's the total over all the ions that a collision gives, but leaves out excitation followed by autoionisation. Orbitals of like energies are listed together. Atoms beyond Ne have that basis uncontracted, and SBKJC core potentials, after Huo and Kim (Chem. Phys. Lett. 319, 576). Ionisation from those cores is left out.", "on_G₀W₀'s_levels": "The same sum, on ωB97X-D3(BJ)'s orbitals in that basis, with their binding energies from PySCF's G₀W₀ (density-fitted, by analytic continuation), and with no level moved. Each estimates a band of the photoelectron spectrum, without spin–orbit coupling, though beyond about 20 eV a real band often breaks up into satellites. Levels that DFT puts deeper than 40 eV only keep DFT's energies, and are marked so. A level's make-up is Löwdin's, in the free atoms' orbitals. Each spin has levels of its own, which only roughly stand for the ion's multiplets.", "dipole_and_polarisability": "ωB97M-V without its VV10 term, in PySCF, with all electrons in x2c-TZVPPall and diffuse functions. The polarisability is the electronic part alone, from the dipole in small static fields."}, "checks_against_measurements": ["On 1 measured peak cross section of a transition metal's compound, BEB on Hartree–Fock's levels is off by 0.30 Å² (2.0%), but that is too few to judge. BEB on G₀W₀'s levels is off by 9.7%.", "The rates, and the cross sections away from the peak, aren't checked.", "On 23 measured first photoelectron bands of transition metals' compounds (mostly closed shells), G₀W₀ is off by a mean of 0.25 eV (2.6%) and at most 0.7 eV, which passes the limit of 5% that was set beforehand. Their deeper levels aren't checked.", "On 16 measured polarisabilities (of hydrides, halides, three metallocenes and OsO4), ωB97M-V is off by a mean of 0.31 Å³ (3.6%), which passes the limit of 6% that was set beforehand, as do its trends. It had no case like this one, so this counts as unchecked."], "vertical_ionisation_energy_eV": {"ωB97M-V": 8.52, "PBE0-D3(BJ)": 8.61, "r²SCAN-D4": 8.65, "B2GP-PLYP-D3(BJ)": 8.63, "CCSD(T)": 8.71}, "Hartree–Fock_orbitals_[binding_eV,kinetic_eV,electrons]": [[9.9, 45.1, 1, "moved to the ionisation energy"], [10.7, 60.8, 2], [11.4, 58.8, 1], [13.0, 61.0, 3], [13.3, 59.1, 2], [13.3, 67.3, 2], [13.6, 55.8, 1], [14.0, 65.4, 2], [14.4, 53.5, 2], [17.1, 46.5, 3], [17.7, 44.9, 1], [18.3, 62.4, 2], [18.7, 60.0, 2], [19.6, 55.4, 3], [19.9, 55.5, 1], [23.0, 49.5, 4], [36.4, 77.5, 4], [39.6, 68.4, 4], [45.9, 51.3, 1], [47.2, 50.1, 2], [53.7, 49.5, 3], [78.8, 33.1, 1], [84.1, 32.4, 1], [310.1, 436.1, 4], [559.7, 794.4, 8]], "BEB_cross_section_Å²": {"10 eV": 0.116, "12 eV": 0.388, "15 eV": 1.3, "20 eV": 3.49, "30 eV": 7.47, "50 eV": 11.3, "70 eV": 12.7, "100 eV": 13.0, "200 eV": 11.2, "500 eV": 7.04, "1000 eV": 4.38}, "its_peak": {"eV": 94, "Å²": 13.1}, "BEB_rate_coefficient_for_Maxwellian_electrons_m³_per_s": {"kT = 2 eV": {"value": 2.4e-16, "with_the_methods'_highest_and_lowest_ionisation_energies": [2.3e-16, 2.4e-16]}, "kT = 3 eV": {"value": 1.9e-15, "with_the_methods'_highest_and_lowest_ionisation_energies": [1.9e-15, 1.9e-15]}, "kT = 5 eV": {"value": 1.3e-14, "with_the_methods'_highest_and_lowest_ionisation_energies": [1.3e-14, 1.3e-14]}, "kT = 10 eV": {"value": 7.5e-14, "with_the_methods'_highest_and_lowest_ionisation_energies": [7.4e-14, 7.5e-14]}}, "on_G₀W₀'s_levels": {"G₀W₀_levels_[binding_eV,kinetic_eV,electrons,make-up]": [[8.7, 45.1, 1, "71% Mo 4d"], [8.8, 58.9, 2, "86% Mo 4d"], [9.3, 56.0, 1, "95% Mo 4d"], [11.7, 67.3, 3, "98% O 2p"], [12.0, 62.4, 4, "88% O 2p"], [12.3, 59.5, 1, "83% O 2p"], [12.4, 66.6, 2, "88% O 2p"], [13.1, 54.6, 2, "62% O 2p"], [15.7, 46.2, 3, "61% O 2p, 36% C 2p"], [16.0, 45.0, 1, "56% O 2p, 32% C 2p"], [16.5, 64.0, 2, "76% O 2p"], [16.8, 60.8, 2, "68% O 2p"], [17.4, 58.7, 4, "56% O 2p"], [20.7, 48.1, 4, "24% C 2p, 22% O 2p"], [30.9, 78.9, 4, "68% O 2s, 26% C 2p"], [33.9, 68.9, 4, "54% O 2s, 24% C 2s"], [43.3, 50.7, 2, "100% Mo 4p", "DFT's"], [44.0, 49.4, 1, "95% Mo 4p", "DFT's"], [46.7, 49.9, 3, "99% Mo 4p", "DFT's"], [70.9, 33.2, 1, "98% Mo 4s", "DFT's"], [73.5, 33.0, 1, "98% Mo 4s", "DFT's"], [283.6, 435.5, 4, "99% C 1s", "DFT's"], [523.5, 793.8, 8, "100% O 1s", "DFT's"]], "BEB_cross_section_Å²": {"10 eV": 0.27, "12 eV": 0.8, "15 eV": 2.36, "20 eV": 5.25, "30 eV": 9.8, "50 eV": 14.0, "70 eV": 15.4, "100 eV": 15.6, "200 eV": 13.1, "500 eV": 8.12, "1000 eV": 5.03}, "its_peak": {"eV": 88, "Å²": 15.6}, "BEB_rate_coefficient_for_Maxwellian_electrons_m³_per_s": {"kT = 2 eV": 4.6e-16, "kT = 3 eV": 3.3e-15, "kT = 5 eV": 2e-14, "kT = 10 eV": 1e-13}, "agreement": "Its first level, at 8.70 eV, is 2% above ωB97M-V's vertical ionisation energy without its spin–orbit shift. Its peak is 20% above that on Hartree–Fock's levels, and its rate at kT = 3 eV is 72% above theirs."}, "in_ωB97M-V": {"dipole_moment_D": 0.0, "mean_polarisability_Å³": 10.3}, "atoms_in_ωB97X-D3(BJ)_Å": "Mo 0.000 0.000 0.000; O 0.658 -0.911 -1.853; C 0.093 -1.992 -1.520; O -0.519 -2.062 -0.416; H 0.133 -2.863 -2.185; O -0.658 0.911 1.853; C -0.093 1.991 1.520; O 0.519 2.062 0.416; H -0.132 2.863 2.186", "run_times": ["ωB97X-D3(BJ) relaxations of a neutral species, with its vibrations, and its single points in four functionals and with spin–orbit coupling, and its ions at that structure, its Hartree–Fock orbitals and its dipole in small fields, in PySCF (9 atoms): 1,481 s on 8 vCPUs (Intel Xeon).", "ωB97X-D3(BJ) single points of a neutral and its cation, with the neutral's Hartree–Fock orbitals and G0W0 levels, in PySCF (9 atoms): 175 s on 4 vCPUs (Intel Xeon)."]}